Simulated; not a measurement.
{"formula": "Sr2SiO4", "space_group": "P2_1/c", "property": "electronic permittivity and Born charges", "method": {"name": "HSE06 perturbation theory, with the ions held, on the structure from r²SCAN", "program": "dft", "known_error": "In our tests of HSE06 on 19 crystals without moments, the electronic permittivity was typically 2% from the measured one, and at worst 35% too low."}, "notes": ["The indices and the reflectance, at normal incidence, hold well below the gap and above the vibrations, and the polarisability is by Clausius and Mossotti's relation. A single permittivity is a mean over directions, and the single index and the reflectance follow from the mean electronic permittivity. The principal indices are listed lowest first, and the birefringence is their spread.", "Tensors have x along a and y in the plane of a and b, and a Born tensor is that of the atom at its site's listed position, with a row for each direction of the field. An element's sites are numbered in the structure's order.", "The structure's stability wasn't tested in HSE06.", "The remaining notes are on the crystal's structure and ground state.", "The gap in r²SCAN is typically 20 to 30% too narrow, by our tests."], "structure": {"cell": {"a": 5.673, "b": 7.089, "c": 11.01, "beta": 117.85}, "sites": [["Sr", "4e", 0.0296, 0.0003, 0.3026], ["Sr", "4e", 0.3135, 0.1579, 0.0767], ["Si", "4e", 0.3395, 0.7212, 0.0813], ["O", "4e", 0.155, 0.6774, 0.6412], ["O", "4e", 0.2429, 0.6816, 0.4292], ["O", "4e", 0.2909, 0.0042, 0.5698], ["O", "4e", 0.3459, 0.2308, 0.8221]], "relaxed_in": "r²SCAN", "starting_structure": "a calculated one from the Materials Project"}, "values": {"electronic_permittivity": 2.97, "refractive_index": 1.72, "principal_refractive_indices": [1.714, 1.718, 1.741], "birefringence": 0.027, "reflectance_below_the_gap": 0.071, "electronic_polarisability_Å3_per_formula_unit": 9.27, "electronic_permittivity_tensor": [[2.95, 0, 0], [0, 3.03, 0], [0, 0, 2.94]], "born_charges_e": [{"site": "Sr1", "mean": 2.5, "tensor": [[2.43, 0.02, -0.05], [-0.02, 2.47, 0.04], [-0.02, 0.08, 2.61]]}, {"site": "Sr2", "mean": 2.52, "tensor": [[2.47, 0.04, 0.01], [0.02, 2.75, 0.01], [0, 0.04, 2.35]]}, {"site": "Si", "mean": 2.86, "tensor": [[2.95, 0, 0.04], [0, 2.93, 0], [0.09, 0.03, 2.69]]}, {"site": "O1", "mean": -1.97, "tensor": [[-2.26, -0.26, 0.26], [-0.24, -1.92, 0.12], [0.27, 0.13, -1.74]]}, {"site": "O2", "mean": -1.99, "tensor": [[-1.79, 0.1, 0.1], [0.09, -1.87, -0.27], [0.05, -0.25, -2.3]]}, {"site": "O3", "mean": -1.95, "tensor": [[-1.56, 0.12, 0.04], [0.1, -2.67, 0.09], [0.04, 0.08, -1.63]]}, {"site": "O4", "mean": -1.97, "tensor": [[-2.22, -0.14, -0.39], [-0.11, -1.71, -0.11], [-0.43, -0.08, -1.98]]}]}, "measured": ["Measured: refractive index 1.732 (monoclinic, at 589 nm, middle principal value).", "Measured: refractive index 1.732 (at 589 nm, middle principal value, immersion).", "Measured: refractive index 1.727 (at 656 nm, middle principal value, dispersion immersion method)."], "ground_state": {"method": "r²SCAN", "program": "dft", "energy_above_hull_meV_per_atom": 0, "magnetic_order": "none"}, "run_times": {"this_property": ["HSE06 single point (28 atoms, 8 k-points): 45 s on 16 vCPUs (AMD EPYC).", "HSE06 DFPT permittivity and Born charges with their ground state (28 atoms, 8 k-points): 4.6 min on 16 vCPUs (AMD EPYC).", "Together these used 85 vCPU-minutes."]}}